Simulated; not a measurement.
{"what": "the O 1s, Zn 2p and Ga 2p XPS lines at a defect", "defect": "a vacancy of O", "passivant": "2 H", "place": "0.5 Å into the amorphous In₃GaZn₂O₈ from interface 1, amorphous In₃GaZn₂O₈ under amorphous HfO₂", "stack": "amorphous HfO₂ on amorphous In₃GaZn₂O₈", "series": ["XPS lines: 2 H at the O vacancy of amorphous In₃GaZn₂O₈ in a stack of amorphous HfO₂ on amorphous In₃GaZn₂O₈, by its depth at interface 1, amorphous In₃GaZn₂O₈ under amorphous HfO₂"], "model": "The clean cell has 260 atoms and is 11.0 × 11.0 Å in the plane. It repeats 14 Å of amorphous In₃GaZn₂O₈ and 12 Å of amorphous HfO₂, with no vacuum. The periodic stack has 14 Å of amorphous In₃GaZn₂O₈ and 12 Å of amorphous HfO₂, with two abrupt interfaces and no hydrogen. Both glasses were melted and quenched together, with walls to keep their cations from mixing, on the learned potential NEP89, and then annealed on the learned potential PET-MAD, while a restraint kept the layers from polarising along the normal. This one was chosen from 8 that r²SCAN relaxed, by their energies, gaps, built-in fields and odd coordinations. It was quenched as InGaZnO₄, and In then replaced half of the Ga, evenly in depth and on the sites with more neighbours. r²SCAN aged it by keeping whichever of 812 local disturbances lowered it, and relaxed its atoms and its period at a fixed area. The glass rearranged on that replacement, with atoms moving by up to 2.3 Å, so a site may have other neighbours than in the InGaZnO₄ stack. The disorder of so small a cell leaves a built-in field of about 0.4 V/nm in the amorphous In₃GaZn₂O₈, in r²SCAN. It is one model of many possible local structures.", "method": "XPS binding energies by ΔSCF in VASP 6.6.1, with plane waves to 420 eV and PAW potentials, in the screened hybrid HSE06, the meta-GGA r²SCAN and the GGA PBEsol, each self-consistent. A binding energy is the total energy with one core electron taken from one atom, less the ground state's, with the atoms held. The valence electrons relax about the hole. The hole is spherical and has no spin, and the other core electrons are frozen, so there are no multiplets, spin–orbit splittings, satellites or widths. The structures were relaxed beforehand in our DFT code's HSE06. The runs have the one k-point (¼, ¼, ¼). The electron leaves the cell, and the hole's periodic images are removed by this study's own solution of Komsa and Pasquarello's model, with the layers' calculated optical permittivities. That leaves a lone hole at its nearest interface, with the thick layer on each side going on for ever, and with any layer of under 8.5 Å between them as it is. No layer has free carriers. The defect has the lowest form that a search found near its site, from starts that were built by rule or proposed by learned potentials. It's named as it was built, and its bonds show what it became. Only a few of the added and near atoms have a hole. Most near ones were picked for a bond to an added atom or for the largest change of their potential in our DFT code, so they aren't typical. Each charge has the spin that a search for lower electronic states found in our DFT code, and keeps it with the hole. Of the charges that stayed at the defect, those given are up to three that HSE06 has lowest as the Fermi level crosses the upper half of the gap of amorphous In₃GaZn₂O₈, with the one at its top, and the neutral one of a bare O vacancy. None under −4 was tried, and those over +4 only for some impurities and added protons. The defect's own images are removed by that model too, with static permittivities, and its cell is lined up with the clean stack at the far atoms. The PAW files are Ga_d, H, Hf_sv_GW, In_d, O and Zn. VASP's warning from BRMIX comes once, as a charged cell's run starts from neutral atoms' densities, and is harmless there. Where mixing didn't settle, a run went on by direct minimisation, and any error from FEXCP is that first try's.", "known_errors": "Against measurements, this study's HSE06 values (r²SCAN's at metals) were off on average by 0.32 eV (28.4%) in 55 shifts of atoms at interfaces or defects (with the right sign in 50 of the 51 of 0.3 eV or more), 0.33 eV (12.1%) in 16 shifts between layers (with the right sign in 16 of the 16 of 0.3 eV or more) and 0.42 eV (42% of a typical shift of 1 eV) in 38 lines counted from another element's or from a metal's Fermi level. Our marks are 25% with nine right signs in ten for each of the first two groups, and 0.5 eV for the third. By those, the first misses. Without GeO₂'s values, whose miss led us to change Ge's PAW file, the first group was 0.29 eV (26.6%) off, and the first misses. 49 more measured values have no calculated one. A measured peak's assignment to a bonding is itself often inferred, and some were measured on another shell, as Ga's and Ge's 3d. Of the shifts in the first two groups, O's 12 were 0.50 eV (32.1%) off; Ga's 6 were 0.39 eV (55%) off, too small. As a test of the frozen core, HSE06's shifts between gas molecules were set against all-electron ΔSCF in PySCF: O 1s was, on average over 15 shifts, 0.02 eV (1%) off; Zn 2p was, on average over 2 shifts, 0.07 eV (5%) too small; Ga 2p was, on average over 2 shifts, 0.08 eV (5%) too large. In r²SCAN, a cell of twice the area moved six shifts in three clean stacks by up to 0.04 eV (4% of a shift of 1 eV), and a 4 × 4 mesh of k-points by up to 0.01. A shift between two layers includes this model's interface dipole. Its error can only be judged from the band offsets, which have the functional's own error too. Over this study's defects the size checks average 0.02, 0.03 and 0.07 eV at charges 0, ±1 and ±2 (about 9, 3 and 6% of the initial-state changes), though far-reaching forms have none. At ±3 and ±4, where few have one, the correction for the defect's images averages 0.4 eV (25%). No higher charge has one, so those are the least sure. ", "notes": ["With the defect in charge +4, the passivant has left the vacancy's neighbours, and bonds only to O242 and O85; 10 bonds beyond the defect's own atoms have formed or broken, so the changes include a rearrangement of the stack."], "conventions": "A shift is positive where the binding energy is higher, and counts from a layer's mean line in the clean stack: O 1s, Zn 2p and Ga 2p from that of the amorphous In₃GaZn₂O₈ and O 1s from that of the amorphous HfO₂. A mean line is that of the layer's regular inner atoms, with their mean initial state and the mean screening of up to three of them. A shift's initial-state part is that of the core's Kohn–Sham level in the ground state, and its final-state part is the rest, which comes from how the hole is screened. Where both layers have an element, each atom's shift counts from the layer in which it lies. No shift between the two layers is given, since this model's interface dipole is probably far from a real stack's. Each binding energy is calculated as a difference from the same line in a gas, and put on an absolute scale by the measured O 1s at 539.9 eV in H₂O (as given in Huang, J. Chem. Theory Comput., 20, 7990, 2024) and Zn 2p₃/₂ at 1029.1 eV in Zn (as given in J. Chem. Phys., 68, 696, 1978). A shift uses no measured value. The valence edge of amorphous In₃GaZn₂O₈ is its bulk's, at the layer's middle in the clean stack, in each functional's own bands, and a crystal's includes spin–orbit coupling. Its distance from this cell's last filled level is our DFT code's, with r²SCAN's for PBEsol. A measurement from the Fermi level is higher by that level's height over the edge. An IAO charge is an atom's charge in our DFT code's intrinsic atomic orbitals, in HSE06, without the hole. Atoms keep their numbers in the clean stack. A depth counts from the plane that divides two layers, which an interface's own atoms can lie on either side of. Interface 1 is amorphous In₃GaZn₂O₈ under amorphous HfO₂. Interface 2 is amorphous In₃GaZn₂O₈ over amorphous HfO₂. Added atoms follow the last. A change is an atom's binding energy with the defect, less its own in the clean stack. Places in Å count from the defect's centre, with z across the layers. In the model of the images the defect is three Gaussian charges of either sign, at that centre and 4 Å above and below it, which add up to its own and are fitted to the far atoms' levels.", "mean_lines_of_the_clean_stack": [{"line": "Ga 2p", "layer": "amorphous In₃GaZn₂O₈", "inner_atoms": 6, "of_which_a_hole_counts_in_the_mean": 3, "shift_eV": "the zero", "Ga 2p binding energy from the valence edge of amorphous In₃GaZn₂O₈, less that of gaseous GaCl₃ from the vacuum, eV": {"HSE06": -11.26, "r²SCAN": -10.46, "PBEsol": -10.18}, "standard_deviation_of_their_initial_state_shifts_in_PBEsol_eV": 0.1, "slope_of_the_layer's_initial_state_shifts_along_z_in_PBEsol_eV_per_nm": -0.44, "part of the line that is screening by the other layers, in the continuum model, eV": 0.0}, {"line": "Zn 2p", "layer": "amorphous In₃GaZn₂O₈", "inner_atoms": 9, "of_which_a_hole_counts_in_the_mean": 3, "shift_eV": "the zero", "Zn 2p₃/₂ binding energy from the valence edge of amorphous In₃GaZn₂O₈, eV": {"HSE06": 1019.09, "r²SCAN": 1019.82, "PBEsol": 1019.96}, "standard_deviation_of_their_initial_state_shifts_in_PBEsol_eV": 0.28, "slope_of_the_layer's_initial_state_shifts_along_z_in_PBEsol_eV_per_nm": -0.44, "part of the line that is screening by the other layers, in the continuum model, eV": 0.0}, {"line": "O 1s", "layer": "amorphous In₃GaZn₂O₈", "inner_atoms": 45, "of_which_a_hole_counts_in_the_mean": 3, "shift_eV": "the zero", "O 1s binding energy from the valence edge of amorphous In₃GaZn₂O₈, eV": {"HSE06": 527.84, "r²SCAN": 528.68, "PBEsol": 529.04}, "standard_deviation_of_their_initial_state_shifts_in_PBEsol_eV": 0.3, "slope_of_the_layer's_initial_state_shifts_along_z_in_PBEsol_eV_per_nm": -0.44, "part of the line that is screening by the other layers, in the continuum model, eV": 0.0}, {"line": "O 1s", "layer": "amorphous HfO₂", "inner_atoms": 43, "of_which_a_hole_counts_in_the_mean": 3, "shift_eV": "the zero", "standard_deviation_of_their_initial_state_shifts_in_PBEsol_eV": 0.28, "slope_of_the_layer's_initial_state_shifts_along_z_in_PBEsol_eV_per_nm": 0.06, "part of the line that is screening by the other layers, in the continuum model, eV": 0.0}], "the_same_atoms_in_the_clean_stack": [{"atom": "O242", "place": "1.4 Å into the amorphous HfO₂ from interface 1", "bonds_angstrom": {"Hf178": 2.009, "Hf147": 2.045, "Zn60": 2.069}, "bond_angles_degrees": [83, 125, 146], "iao_charge": -0.89, "O 1s shift, eV": {"HSE06": -0.79, "r²SCAN": -0.74, "PBEsol": -0.72}, "parts_of_PBEsol's_shift_eV": {"initial_state": -0.61, "final_state": -0.11}}, {"atom": "O63", "place": "0.7 Å into the amorphous In₃GaZn₂O₈ from interface 1", "bonds_angstrom": {"Zn55": 1.96, "Hf147": 2.082, "In28": 2.097}, "bond_angles_degrees": [118, 120, 121], "iao_charge": -1.0, "O 1s shift, eV": {"HSE06": -0.3, "r²SCAN": -0.24, "PBEsol": -0.24}, "parts_of_PBEsol's_shift_eV": {"initial_state": -0.2, "final_state": -0.04}}, {"atom": "Zn51", "place": "1.4 Å into the amorphous In₃GaZn₂O₈ from interface 1", "bonds_angstrom": {"O257": 1.884, "O113": 1.94, "O114": 1.943, "O95": 2.036}, "iao_charge": 1.53, "Zn 2p shift, eV": {"HSE06": -0.24, "r²SCAN": -0.24, "PBEsol": -0.19}, "parts_of_PBEsol's_shift_eV": {"initial_state": -0.13, "final_state": -0.06}}, {"atom": "Ga11", "place": "1.0 Å into the amorphous In₃GaZn₂O₈ from interface 1", "bonds_angstrom": {"O78": 1.811, "O257": 1.814, "O191": 1.856, "O130": 1.866}, "iao_charge": 1.03, "Ga 2p shift, eV": {"HSE06": -0.04, "r²SCAN": -0.01, "PBEsol": 0.0}, "parts_of_PBEsol's_shift_eV": {"initial_state": 0.02, "final_state": -0.02}}], "with_the_defect": [{"charge": "+4", "net_spin_moment_mu_B": 0, "Fermi levels at which our DFT code's HSE06 has it lowest of the charges that stayed at the defect, in eV over the valence edge of amorphous In₃GaZn₂O₈ where that layer comes nearest, in a gap of 2.26 eV": [0.0, 1.5], "place": "0.3 Å into the amorphous In₃GaZn₂O₈ from interface 1", "new_bonds_angstrom": {"In5–O218": 2.24, "In5–O260": 2.1, "Ga11–O195": 1.94, "In15–O250": 2.28, "Zn60–O213": 2.09, "O85–H262": 0.97, "O242–H261": 0.97}, "broken_bonds_angstrom": {"In5–O191": 3.59, "In5–O195": 3.32, "In9–O218": 3.01, "In9–O250": 2.77, "Ga20–O227": 2.74, "Zn42–O260": 2.87}, "atoms_with_a_hole": [{"atom": "O242", "which": "bonded to the added H", "place": "1.1 Å into the amorphous HfO₂ from interface 1", "bonds_angstrom": {"H261": 0.968, "Hf178": 2.18, "Hf147": 2.249}, "bond_angles_degrees": [92, 97, 148], "iao_charge": -0.82, "O 1s shift, eV": {"HSE06": 1.92, "r²SCAN": 1.9, "PBEsol": 1.68}, "parts_of_PBEsol's_shift_eV": {"initial_state": 1.14, "final_state": 0.54}, "change_eV": {"HSE06": 2.71, "r²SCAN": 2.64, "PBEsol": 2.4}, "parts_of_PBEsol's_change_eV": {"initial_state": 1.75, "final_state": 0.65}}, {"atom": "O63", "which": "6.5 Å from the defect's centre", "place": "0.7 Å into the amorphous In₃GaZn₂O₈ from interface 1", "bonds_angstrom": {"Zn55": 1.982, "Hf147": 2.013, "In28": 2.109}, "bond_angles_degrees": [116, 122, 122], "iao_charge": -0.95, "O 1s shift, eV": {"HSE06": 0.33, "r²SCAN": 0.36, "PBEsol": 0.31}, "parts_of_PBEsol's_shift_eV": {"initial_state": 0.34, "final_state": -0.03}, "change_eV": {"HSE06": 0.62, "r²SCAN": 0.59, "PBEsol": 0.55}, "parts_of_PBEsol's_change_eV": {"initial_state": 0.54, "final_state": 0.01}}, {"atom": "Zn51", "which": "1.3 Å from the defect's centre", "place": "1.5 Å into the amorphous In₃GaZn₂O₈ from interface 1", "bonds_angstrom": {"O113": 1.861, "O95": 1.92, "O114": 1.922}, "bond_angles_degrees": [89, 123, 138], "iao_charge": 1.49, "Zn 2p shift, eV": {"HSE06": 1.59, "r²SCAN": 1.51, "PBEsol": 1.4}, "parts_of_PBEsol's_shift_eV": {"initial_state": 1.69, "final_state": -0.29}, "change_eV": {"HSE06": 1.83, "r²SCAN": 1.75, "PBEsol": 1.59}, "parts_of_PBEsol's_change_eV": {"initial_state": 1.82, "final_state": -0.23}}, {"atom": "Ga11", "which": "3.7 Å from the defect's centre", "place": "1.1 Å into the amorphous In₃GaZn₂O₈ from interface 1", "bonds_angstrom": {"O78": 1.8, "O191": 1.805, "O130": 1.844, "O195": 1.938}, "iao_charge": 1.01, "Ga 2p shift, eV": {"HSE06": 0.79, "r²SCAN": 0.78, "PBEsol": 0.73}, "parts_of_PBEsol's_shift_eV": {"initial_state": 0.79, "final_state": -0.06}, "change_eV": {"HSE06": 0.83, "r²SCAN": 0.78, "PBEsol": 0.73}, "parts_of_PBEsol's_change_eV": {"initial_state": 0.78, "final_state": -0.05}}], "near_atoms_angstrom": {"O113": [1.02, -0.02, 0.4], "Zn51": [0.21, -0.43, -1.22], "H262": [-0.25, 2.32, -0.44], "H261": [1.87, -1.78, 0.61], "Zn57": [0.3, 2.15, 1.82], "Hf178": [1.07, -0.66, 2.59], "O85": [-0.14, 3.06, 0.18], "O191": [-2.14, 1.93, -1.18], "Hf174": [-2.38, -0.69, 2.0], "O242": [2.23, -2.11, 1.44], "Ga11": [-3.51, 0.82, -0.77], "O227": [0.93, 2.71, -2.41], "O130": [-3.59, 0.67, 1.07], "O210": [-2.83, -2.57, 1.13], "In26": [-1.08, 2.37, -3.01], "Zn41": [-2.17, 3.41, 0.07], "O91": [4.19, -0.81, -0.05], "In21": [1.44, 4.03, -0.96], "O259": [2.88, -3.23, -0.87], "Zn60": [1.71, -4.19, 0.53], "Hf147": [4.23, -2.76, 0.65], "O63": [-5.3, -3.67, -0.38]}, "PBEsol's initial-state changes of the near atoms' lines, with no hole, eV": {"O113 1s": 1.06, "Zn51 2p": 1.82, "Zn57 2p": 0.87, "Hf178 4f": 0.79, "O85 1s": 2.11, "O191 1s": 0.24, "Hf174 4f": 0.84, "O242 1s": 1.75, "Ga11 2p": 0.78, "O227 1s": 0.31, "O130 1s": 0.81, "O210 1s": 0.91, "In26 3d": 0.25, "Zn41 2p": 0.76, "O91 1s": 0.4, "In21 3d": 0.61, "O259 1s": 0.55, "Zn60 2p": 0.43, "Hf147 4f": 0.71}}, {"charge": "+2", "net_spin_moment_mu_B": 0, "Fermi levels at which our DFT code's HSE06 has it lowest of the charges that stayed at the defect, in eV over the valence edge of amorphous In₃GaZn₂O₈ where that layer comes nearest, in a gap of 2.26 eV": [1.51, 2.26], "place": "0.4 Å into the amorphous In₃GaZn₂O₈ from interface 1", "new_bonds_angstrom": {"Ga11–H262": 1.69, "Zn51–H262": 1.79, "O63–H261": 0.99, "Hf174–H262": 2.37}, "atoms_with_a_hole": [{"atom": "O242", "which": "5.2 Å from the defect's centre", "place": "1.3 Å into the amorphous HfO₂ from interface 1", "bonds_angstrom": {"Hf147": 1.967, "Hf178": 2.028, "Zn60": 2.163}, "bond_angles_degrees": [82, 129, 146], "iao_charge": -0.84, "O 1s shift, eV": {"HSE06": -0.33, "r²SCAN": -0.3, "PBEsol": -0.31}, "parts_of_PBEsol's_shift_eV": {"initial_state": -0.2, "final_state": -0.11}, "change_eV": {"HSE06": 0.46, "r²SCAN": 0.44, "PBEsol": 0.41}, "parts_of_PBEsol's_change_eV": {"initial_state": 0.41, "final_state": 0.0}}, {"atom": "O63", "which": "bonded to the added H", "place": "0.5 Å into the amorphous In₃GaZn₂O₈ from interface 1", "bonds_angstrom": {"H261": 0.989, "Zn55": 2.166, "In28": 2.176, "Hf147": 2.282}, "iao_charge": -0.86, "O 1s shift, eV": {"HSE06": 2.03, "r²SCAN": 2.03, "PBEsol": 1.82}, "parts_of_PBEsol's_shift_eV": {"initial_state": 1.27, "final_state": 0.55}, "change_eV": {"HSE06": 2.33, "r²SCAN": 2.27, "PBEsol": 2.06}, "parts_of_PBEsol's_change_eV": {"initial_state": 1.47, "final_state": 0.59}}, {"atom": "Zn51", "which": "bonded to the added H", "place": "1.4 Å into the amorphous In₃GaZn₂O₈ from interface 1", "bonds_angstrom": {"H262": 1.79, "O113": 1.897, "O114": 1.922, "O95": 1.979}, "iao_charge": 1.51, "Zn 2p shift, eV": {"HSE06": 0.78, "r²SCAN": 0.75, "PBEsol": 0.73}, "parts_of_PBEsol's_shift_eV": {"initial_state": 1.07, "final_state": -0.34}, "change_eV": {"HSE06": 1.03, "r²SCAN": 0.99, "PBEsol": 0.92}, "parts_of_PBEsol's_change_eV": {"initial_state": 1.19, "final_state": -0.27}}, {"atom": "Ga11", "which": "bonded to the added H", "place": "1.0 Å into the amorphous In₃GaZn₂O₈ from interface 1", "bonds_angstrom": {"H262": 1.692, "O78": 1.791, "O191": 1.831, "O130": 1.847}, "iao_charge": 0.88, "Ga 2p shift, eV": {"HSE06": 0.9, "r²SCAN": 0.89, "PBEsol": 0.82}, "parts_of_PBEsol's_shift_eV": {"initial_state": 1.1, "final_state": -0.28}, "change_eV": {"HSE06": 0.94, "r²SCAN": 0.89, "PBEsol": 0.82}, "parts_of_PBEsol's_change_eV": {"initial_state": 1.09, "final_state": -0.27}}], "near_atoms_angstrom": {"H262": [0.94, 0.9, -0.25], "O210": [-0.34, -1.32, 1.14], "Ga11": [-0.45, 1.77, -0.66], "Hf174": [0.22, 0.59, 1.98], "O78": [-1.4, 0.68, -1.71], "O130": [-1.1, 1.95, 1.06], "H261": [-1.84, -1.69, 0.36], "Zn51": [2.55, 0.93, -1.03], "O104": [-0.05, -2.44, -1.67], "Hf161": [0.9, -2.9, 0.31], "O137": [1.92, -0.5, 2.43], "In28": [-1.9, -1.41, -2.09], "O63": [-2.56, -2.13, -0.15], "O117": [1.43, 2.12, 2.45], "O191": [-0.06, 3.41, -1.38], "O113": [3.6, 1.32, 0.5], "Hf173": [-1.19, -2.14, 3.01], "O89": [-3.04, -0.94, 2.34], "Zn55": [-2.0, -4.11, 0.52], "Hf147": [-4.42, -1.27, 0.86], "O136": [-2.39, -3.61, 2.38], "O242": [4.85, -0.87, 1.71]}, "PBEsol's initial-state changes of the near atoms' lines, with no hole, eV": {"O210 1s": 0.78, "Ga11 2p": 1.09, "Hf174 4f": 0.62, "O78 1s": 0.36, "O130 1s": 0.71, "Zn51 2p": 1.19, "O104 1s": 0.34, "Hf161 4f": 0.44, "O137 1s": 0.39, "In28 3d": 0.38, "O63 1s": 1.47, "O117 1s": 0.39, "O191 1s": 0.36, "O113 1s": 0.42, "Hf173 4f": 0.56, "O89 1s": 0.36, "Zn55 2p": 0.56, "Hf147 4f": 0.32, "O136 1s": 0.36}}], "agreement_of_the_functionals_on_the_changes": {"margin": 0.1, "all methods": {"on_each_atom's_sign": {"agree": 8, "disagree": 0}, "on_each_pair's_order": {"agree": 26, "disagree": 0, "too_close_to_tell": 2}}, "r²SCAN against HSE06": {"on_each_atom's_sign": {"agree": 8, "disagree": 0}, "on_each_pair's_order": {"agree": 27, "disagree": 0, "too_close_to_tell": 1}, "mean_difference": -0.05, "mean_absolute_difference_as_percent_of_the_mean_size": 3.7, "mean_absolute_difference_in_changes_between_atoms_as_percent_of_their_mean_size": 2.5}, "PBEsol against HSE06": {"on_each_atom's_sign": {"agree": 8, "disagree": 0}, "on_each_pair's_order": {"agree": 26, "disagree": 0, "too_close_to_tell": 2}, "mean_difference": -0.159, "mean_absolute_difference_as_percent_of_the_mean_size": 11.8, "mean_absolute_difference_in_changes_between_atoms_as_percent_of_their_mean_size": 11.9}}, "median minutes for one hole on 32 CPUs, with each functional starting from the last one's orbitals": {"PBEsol": 11.9, "r²SCAN": 8.5, "HSE06": 96.2}, "run_times": ["single points of the ground state in VASP, in PBEsol, then r²SCAN, then HSE06, 3 runs (260 to 261 atoms): 7,978 to 11,419 s each on 32 vCPUs (AMD EPYC).", "single points with a core hole in VASP, in PBEsol, then r²SCAN, then HSE06, 24 runs (260 to 261 atoms): 4,040 to 14,204 s each on 32 vCPUs (AMD EPYC, Intel Xeon)."]}